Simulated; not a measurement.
{"formula": "Eu4OBr6", "space_group": "P6_3mc", "property": "surface energy and band edges", "of": {"face": "(2 1 -3 0)", "termination": "half a plane of Br, with 2 Br (out of EuOBr2) at 0.40 Å, half a plane of Eu at 0.80 Å, half a plane of Eu at 1.43 Å, 2 Br at 1.86 Å, half a plane of Eu at 2.07 Å, EuO (out of EuOBr2) at 2.49 Å, half a plane of Br at 2.92 Å and 2 Br at 3.16 Å beneath it as cut"}, "method": {"name": "r²SCAN+rVV10 on a slab", "program": "dft"}, "notes": ["The cut isn't flat, but goes round some atoms.", "The cut breaks 15.7 Eu–Br (3.11 to 3.71 Å) bonds per nm², for the two new faces together.", "The slab is bare and stoichiometric. A learned potential (PET-OMat) chose its cut and starting positions, from which r²SCAN+rVV10 relaxed it, with its middle held.", "The remaining notes are on the crystal's structure and ground state.", "r²SCAN can make the volume of a compound of divalent Eu 5% too small.", "r²SCAN puts europium's filled 4f states too high, so the real gap may be much wider than r²SCAN's.", "r²SCAN+rVV10 can choose the wrong magnetic order, or give one to a crystal that really has none."], "caution": "Some of these results are doubtful; see the notes after them.", "structure": {"cell": {"a": 9.734, "c": 7.421}, "sites": [["Eu", "2b", "1/3", "2/3", 0], ["Eu", "6c", 0.2002, 0.7998, 0.4151], ["O", "2b", "1/3", "2/3", 0.3149], ["Br", "6c", 0.1376, 0.8624, 0.028], ["Br", "6c", 0.4668, 0.5332, 0.7102]], "relaxed_in": "r²SCAN+rVV10", "starting_structure": "a measured one from the Crystallography Open Database", "slab": {"atoms": 88, "thickness_A": 12.7, "surface_cell": {"a": 7.42, "b": 25.75, "gamma": 90.0}}}, "values": {"surface_energy_J_per_m2": null, "ionisation_energy_eV": null, "electron_affinity_eV": null}, "ground_state": {"method": "r²SCAN+rVV10", "program": "dft", "energy_above_hull_meV_per_atom": 0, "magnetic_order": "ferromagnetic"}, "notes_on_the_results": {"notes": ["More than 3.5 Å below the face, neighbouring atoms move 0.5 Å against each other as the slab relaxes, so it may no longer be a piece of this crystal. So its figures are unreliable, and none is given as a value."], "on_the_method": {"known_error": "None applies, since it gives no value."}}, "run_times": {"this_property": ["The learned potential PET-OMat, first guess at the structure, which DFT may not use (22 atoms): 8 s on 4 vCPUs (AMD EPYC).", "The learned potential PET-OMat, screening and relaxations of candidate slabs, 4 runs: from 1.8 min (at most 96 atoms, 1 face) to 5.8 min (at most 96 atoms, 11 faces) on 16 vCPUs (AMD EPYC), summing to 12 min.", "r²SCAN+rVV10 relaxation in a fixed cell, 5 runs (spin-polarised, cell with vacuum): from 87 s (44 atoms, 6 k-points, 4 steps) to 4.8 min (88 atoms, 3 k-points, 5 steps) on 16 vCPUs (AMD EPYC), summing to 15 min.", "r²SCAN+rVV10 single point, 7 runs (spin-polarised, cell with vacuum): from 49 s (44 atoms, 4 k-points) to 3.8 min (110 atoms, 6 k-points) on 16 vCPUs (AMD EPYC), summing to 14 min.", "r²SCAN+rVV10 single point, 3 runs (22 atoms, spin-polarised): from 57 s (3×3×3 k-mesh) to 89 s (30 k-points) on 4 vCPUs (AMD EPYC), summing to 3.5 min.", "r²SCAN+rVV10 single point with band energies, 3 runs (spin-polarised): from 20 s (22 atoms, 3×3×3 k-mesh, bands at 1 k-point) to 17 min (110 atoms, 6 k-points, bands at 14 k-points, cell with vacuum) on 16 vCPUs (AMD EPYC), summing to 23 min.", "HSE06 single point with band energies (22 atoms, 3×3×3 k-mesh, bands at 1 k-point, spin-polarised): 71 s on 32 vCPUs (AMD EPYC).", "HSE06 single point, 2 runs (spin-polarised, cell with vacuum): 3.9 min (44 atoms, 4 k-points) and 6.9 min (66 atoms, 2 k-points) on 16 vCPUs (AMD EPYC).", "Together these used 21 vCPU-hours.", "These runs were for 3 cuts of its faces together."]}}